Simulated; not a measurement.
{"material": "amorphous Al₅₀Si₅₀ oxide", "nominal_atomic_percent": {"Al": 18.18, "O": 63.64, "Si": 18.18}, "how_its_cells_were_made": "The learned potential PET-MAD-S 1.6 cooled 6 melts of about 99 atoms (starting temperature 3800 to 4400 K) at 84 to 96 K/ps, with its pressure corrected to DFT's, to 45% of their starting temperature, and then to 300 K in a few ps. VASP, in r²SCAN+rVV10 without spin, then relaxed each glass's atoms and volume at 0 K. Springs kept the hot anions from pairing. So fast a quench leaves more disorder than a real glass has, and the composition may really crystallise or unmix.", "cell": "Number 6 of 6. One cell's values scatter about the glass's.", "atoms_in_the_cell": {"Al": 18, "O": 63, "Si": 18}, "structure": {"method": "A learned potential's quench, last relaxed in r²SCAN+rVV10 by our DFT code.", "cubic_cell_side_angstrom": 10.841, "positions_angstrom": {"Al": [[0.07, 7.34, 10.67], [4.41, 4.92, 8.24], [3.96, 2.57, 2.89], [10.03, 2.2, 7.87], [4.96, 10.4, 9.76], [1.43, 10.1, 6.38], [9.71, 5.14, 9.66], [4.72, 6.13, 5.69], [1.35, 1.93, 1.0], [2.33, 7.35, 4.89], [8.04, 7.96, 9.43], [2.51, 0.63, 9.23], [6.45, 0.29, 5.93], [9.08, 7.05, 2.72], [10.44, 10.52, 9.91], [5.76, 1.95, 8.7], [2.24, 0.11, 3.4], [0.72, 8.34, 2.33]], "O": [[6.67, 0.38, 8.95], [2.61, 8.89, 5.87], [1.86, 3.18, 4.84], [4.3, 7.65, 4.78], [1.81, 10.68, 7.9], [7.09, 8.35, 10.8], [5.45, 0.03, 0.49], [8.69, 7.75, 5.88], [3.2, 2.16, 6.77], [5.15, 2.38, 1.72], [4.27, 6.59, 7.38], [9.45, 0.9, 8.87], [2.94, 5.66, 5.13], [2.57, 1.5, 2.35], [1.08, 0.94, 10.29], [5.1, 7.4, 1.29], [3.17, 5.68, 0.53], [7.92, 10.74, 6.79], [3.09, 10.07, 10.26], [10.29, 7.35, 1.46], [6.82, 9.39, 2.44], [5.14, 9.98, 6.02], [3.39, 4.21, 2.95], [10.72, 1.69, 1.89], [9.27, 5.73, 3.82], [8.84, 9.51, 9.08], [2.76, 7.72, 9.15], [4.68, 4.29, 6.51], [8.17, 4.48, 10.19], [7.44, 1.07, 1.78], [0.53, 8.97, 9.64], [10.73, 9.44, 6.04], [0.93, 5.12, 3.56], [0.37, 6.91, 5.41], [6.58, 2.36, 10.49], [0.63, 5.6, 10.28], [4.57, 2.35, 4.53], [6.81, 0.47, 4.28], [10.42, 4.45, 5.79], [5.79, 4.86, 0.55], [1.64, 8.08, 0.69], [1.91, 7.77, 3.34], [4.94, 6.38, 9.63], [9.13, 10.73, 3.19], [1.78, 3.43, 0.32], [9.97, 8.31, 3.66], [8.68, 2.76, 6.88], [5.02, 8.99, 8.77], [9.87, 10.3, 0.69], [5.77, 1.84, 6.85], [3.68, 10.1, 3.77], [6.44, 6.31, 5.68], [8.41, 5.5, 7.2], [2.88, 4.56, 9.01], [0.82, 10.18, 2.58], [9.44, 6.89, 9.71], [4.22, 1.16, 9.15], [10.16, 3.99, 8.38], [7.5, 6.94, 2.15], [7.15, 7.5, 8.02], [1.72, 0.59, 5.11], [0.59, 2.02, 6.95], [5.76, 3.86, 8.88]], "Si": [[2.11, 8.8, 10.16], [7.51, 10.79, 2.96], [2.34, 4.53, 4.07], [6.1, 1.39, 0.96], [10.1, 8.21, 5.28], [8.12, 10.76, 8.35], [4.31, 7.59, 8.68], [10.25, 0.18, 2.08], [1.8, 2.04, 5.95], [4.72, 6.09, 0.43], [10.62, 5.52, 4.6], [7.59, 6.82, 6.64], [6.63, 8.09, 1.47], [4.58, 2.7, 6.07], [2.14, 4.8, 10.43], [6.65, 4.02, 10.32], [4.1, 9.25, 5.06], [9.3, 4.24, 6.91]]}}, "density": {"method": "The volume that VASP's r²SCAN+rVV10 gave after the learned potential's quench.", "known_error": "It was 4% from the measured density (root mean square) in 45 oxide glasses and dense films.", "g_per_cm3": 2.61}, "thermal_conductivity": {"method": "Calculated by the harmonic theory of Allen and Feldman, in r²SCAN+rVV10 without spin, by our plane-wave PAW DFT code. That relaxed the cell's atoms again at its volume, to 0.003 eV/Å, and found its force constants by perturbation theory, at 500 eV and Γ. They were interpolated to 4×4×4 wavevectors, with the long-ranged forces of the Born charges. A mode's diffusivity sums its couplings to the others by the heat flux, and we gave that sum's delta function a Gaussian's standard deviation of 1.5 meV, which is four spacings of the lower half of the modes. The modes have Bose–Einstein statistics, and the structure is frozen at every temperature. Anharmonicity, the long free paths of sound waves, any electrons' heat and a film's interfaces are left out.", "known_error": "It usually reads low, and it failed its check on films. For about 55 bulk oxide glasses at room temperature, it gave a median 0.8 of the measured value, and 0.65 to 1.1 for eight in ten. About a quarter of those were measured as diffusivities, which we multiplied by our own heat capacities. For 19 oxide and nitride films the median was 0.8 too, but that range was 0.5 to 1.6, and it predicted the changes between one laboratory's films no better than assuming none. In–Zn and In–Ga–Zn oxides read 0.45 to 0.75, and no oxide of Hf or Zr could be checked. Other temperatures are nearly unchecked, and the cold values can be much lower still, as Si₃N₄'s was at 100 K.", "at_300_k_w_per_m_k": 0.986, "along_x_y_and_z_at_300_k_w_per_m_k": [1.04, 1.04, 0.869], "by_temperature_w_per_m_k": {"100 K": 0.441, "150 K": 0.647, "200 K": 0.796, "250 K": 0.905, "300 K": 0.986, "400 K": 1.09, "500 K": 1.16, "600 K": 1.2}}, "dielectric_response": {"method": "Perturbation theory in r²SCAN+rVV10 by our DFT code, on a shifted 2×2×2 mesh, with the ions' part from the harmonic modes at Γ. One soft mode can dominate that part in a cell.", "known_error": "These weren't themselves checked against measurements. In 356 oxide cells both constants were a median 2% above those of a method in VASP, whose static constant erred by about 25% against measured oxides. That one was 1.6 to 1.8 times too high for five of nine films with much La or Zr, and only 0.4 to 0.6 of the four highest measured constants, those of Nb₂O₅, SrTa₂O₆, LaLuO₃ and a bismuth borate.", "electronic_dielectric_constant": 2.42, "static_dielectric_constant": 5.64, "mean_born_charges_e": {"Al": 2.73, "O": -1.67, "Si": 3.12}}, "run_times": ["r²SCAN+rVV10 relaxation, perturbation theory with a field and Allen–Feldman sums in our DFT code (99 atoms): 480 s on 16 vCPUs (AMD EPYC)."]}